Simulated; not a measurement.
{"formula": "La3MgP2N6", "space_group": "P-3m1", "property": "electric field gradients and quadrupole couplings", "method": {"name": "r²SCAN", "program": "dft", "known_error": "In our tests on 74 crystals, 83 quadrupole couplings of various elements lay typically 10% from the measured ones, and within 25% four times in five, though small ones can be far off."}, "notes": ["The gradients are for atoms at rest. Vzz is the tensor's principal value of largest size. A coupling is the size of eQVzz/h, for the isotope's tabulated quadrupole moment Q (Stone, IAEA, INDC(NDS)-0833, 2021). A site's number counts its element's sites in the structure's order."], "caution": "Some of these results are doubtful; see the notes after them.", "values": {"sites": {"La1": {"Vzz_1e21_V_per_m2": -31.6, "asymmetry": 0.0, "isotope": "139La", "quadrupole_coupling_size_MHz": 158, "highest_NQR_line_MHz": 33.8}, "La2": {"Vzz_1e21_V_per_m2": 9.11, "asymmetry": 0.0, "isotope": "139La", "quadrupole_coupling_size_MHz": 45.4, "highest_NQR_line_MHz": 9.73}, "Mg": {"Vzz_1e21_V_per_m2": 0.09, "asymmetry": 0.0, "isotope": "25Mg", "quadrupole_coupling_size_MHz": 0.415, "highest_NQR_line_MHz": 0.124}, "P": {"Vzz_1e21_V_per_m2": -4.95, "asymmetry": 0.0}, "N": {"Vzz_1e21_V_per_m2": 3.06, "asymmetry": 0.2, "Vzz_axis": "at 37° to its shortest bond (to P)", "isotope": "14N", "quadrupole_coupling_size_MHz": 1.51, "highest_NQR_line_MHz": 1.21}}}, "structure": {"cell": {"a": 5.61, "c": 6.362}, "sites": [["La", "1a", 0, 0, 0], ["La", "2d", "1/3", "2/3", 0.3468], ["Mg", "1b", 0, 0, 0.5], ["P", "2d", "1/3", "2/3", 0.8037], ["N", "6i", 0.1765, 0.8235, 0.7053]], "relaxed_in": "r²SCAN", "starting_structure": "a calculated one from the Alexandria database"}, "ground_state": {"method": "r²SCAN", "program": "dft", "energy_above_hull_meV_per_atom": 56, "magnetic_order": "none"}, "notes_on_the_results": {"notes": ["By Löwdin's projections, N's p orbital along the axis of Vzz holds 1.39 electrons, and the two across it 1.50 each on average. These counts move charge from anions to cations, so they compare only between sites with like neighbours, and to about 0.03 electron. In our tests an imbalance of under 0.2 electron followed the gradient poorly.", "At La1, La2, Mg and P, a coarser mesh of k-points may change the gradient by up to a quarter, or by 0.04 × 10²¹ V/m² where it is small.", "The remaining notes are on the crystal's structure and ground state.", "The ground state's Fermi level lies about 0.6 eV below a gap of about 1.2 eV, with 1 hole between them for every 12 atoms."]}, "run_times": {"this_property": ["r²SCAN single point with electric field gradients (12 atoms, 1,152 k-points): 7 s on 16 vCPUs (AMD EPYC).", "r²SCAN single point with electric field gradients (12 atoms, 486 k-points): 14 s on 4 vCPUs (AMD EPYC).", "r²SCAN single point (12 atoms, 486 k-points): 19 s on 4 vCPUs (AMD EPYC).", "Together these used 4.1 vCPU-minutes."]}}